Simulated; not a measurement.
{"material": "amorphous SiO₂/largely crystalline HfO₂ with an oxide layer of 50% Li and 50% Sc", "family": "dipole layers between amorphous silica and largely crystalline hafnia", "design": {"dopant": "Sc", "codopant": "Li", "share": 50}, "added_cations_1e14_per_cm2": {"Li": 3.63, "Sc": 3.63}, "method": "Learned potentials made this structure. NEP89 quenched the two films, and PET-MAD relaxed them, and then, with every mass set to 25 u, melted the middle of the stack at 5000 K, held it at 3200 K for 4.5 ps, cooled it to 1400 K in 9 ps and then to 100 K, and relaxed it. r²SCAN at 500 eV (PAW, Γ point, dipole correction) then relaxed it for up to 12 steps, towards 0.12 eV/Å. Atoms tagged 0 stayed where the potentials put them, and those tagged 2 moved as one body. The undoped stacks' and crystalline oxides' values were calculated beforehand in the DFT code, with the same PAW files. A threshold shift is the vacuum step of a blank, which is the same stack with a layer of HfO₂, less this stack's.", "check_against_measurements": "This method missed its check: for six elements, differences between mean shifts were 0.32 V off, where 0.25 was allowed and predicting no change gives 0.44. That supports a large change's direction, and not its size. The other quantities are unchecked. No measured shift was compared for Li. Measured with Sc alone, in other stacks: −0.05 V for a whole film of its oxide, with fixed charge taken out (Adachi et al., ECS Transactions 11(4), 157, 2007).", "limits": "There is no silicon channel, gate metal or fixed charge, and the layer was put at the interface by hand. The potentials have no explicit long-range electrostatics. PET-MAD's energies favour large dipoles more than r²SCAN's do, so it probably exaggerates differences between layers. The slab's free faces can set its gap. The melt's height is fixed by an assumed volume for each oxide, which the added thickness mostly repeats.", "note": "This is one small glass. Its step scatters from glass to glass by 0.6 to 1.2 V, depending on the layer, so only the mean of many is a prediction. A state's shares are as the DFT code divides it among the atoms, and another division would give other shares.", "zero_of_the_shifts": "The blank only adds HfO₂ to HfO₂, which should shift nothing, yet its vacuum step lies 0.26 ± 0.05 V from that of the stack with no layer, for an unknown cause. So the zero of these shifts is unsure by about that much, and those from the blank were mostly more negative than the measured ones.", "threshold_shift_of_all_cells_V": {"mean": -0.654, "standard_error": 0.082, "cells": 128, "mean_from_the_stack_with_no_layer": -0.389}, "r2SCAN": {"vacuum_step_hafnia_less_silica_eV": -1.148, "slab_gap_eV": 4.121, "highest_filled_state_shares": {"O": 0.93, "Si": 0.0, "Hf": 0.03, "Sc": 0.03, "Li": 0.01}, "lowest_empty_state_shares": {"O": 0.39, "Si": 0.0, "Hf": 0.6, "Sc": 0.0, "Li": 0.0}, "threshold_shift_V": -0.78, "largest_force_left_eV_per_angstrom": 0.162, "dopants": {"Li": {"effective_coordination_number": 3.05, "oxygen_bond_angstrom": 1.95, "share_of_its_oxygens_on_Si": 0.67, "share_of_its_oxygens_on_Hf": 0.47}, "Sc": {"effective_coordination_number": 5.11, "oxygen_bond_angstrom": 2.097, "share_of_its_oxygens_on_Si": 0.26, "share_of_its_oxygens_on_Hf": 0.79}}, "Si_O_Si_bridges": 45, "oxygens_on_one_Si": 7, "O_O_bonds": 0}, "structure_from_the_learned_potentials": {"cell_angstrom": [10.5, 10.5, 28.0], "elements": "O O O O Si O O Si Si Si O O Si O O O O Si Si O O O O O Si Si O Si O O O O O Si Si Si O Si Si Si Si O O O O O O Si O O O O O O O O O O Si Si Si O O Si O O Si O O O Si O O O O O Hf O O Hf O O O O Hf O O O O O O O Hf O Hf O Hf O O Hf O O Hf Hf Hf Hf O Hf Hf O O Hf O O Hf O O O O O O Hf Hf O Hf O O O O O Hf Hf Hf O O Hf O Hf O O Hf O O O O O Sc O O Li Li Li Sc Sc O O Sc O O Li", "tags": "1011010000011000100100010110010101111111100011011001010111101110100100012111122221221221111122111222111211122112121221212111211212122222122112221111111111111111", "positions_angstrom": [[1.325, 6.67, 10.639], [8.428, 9.501, 7.436], [1.016, 2.644, 9.845], [2.653, 3.012, 16.701], [6.46, 1.243, 5.96], [7.709, 4.075, 11.278], [7.334, 5.438, 5.677], [0.918, 10.482, 6.474], [5.293, 10.36, 8.205], [8.407, 6.592, 6.135], [3.147, 2.494, 6.043], [10.223, 4.151, 11.886], [7.582, 7.764, 11.199], [2.041, 4.934, 6.013], [6.105, 4.55, 7.927], [6.341, 0.931, 7.552], [5.094, 0.086, 9.78], [0.314, 2.493, 8.287], [7.405, 8.448, 8.132], [1.312, 9.457, 10.488], [0.814, 1.424, 7.196], [8.409, 8.034, 5.305], [5.873, 8.886, 7.743], [4.71, 5.335, 10.083], [0.693, 5.272, 6.881], [6.418, 1.242, 13.515], [5.711, 1.235, 12.016], [3.574, 0.929, 6.088], [9.287, 2.164, 8.68], [5.132, 2.754, 9.793], [3.861, 0.274, 7.564], [2.336, 9.264, 13.31], [2.281, 0.068, 5.576], [0.342, 9.306, 9.204], [2.505, 5.248, 12.858], [9.021, 5.02, 11.14], [8.702, 6.609, 11.462], [0.268, 6.481, 9.455], [8.885, 1.137, 9.896], [7.134, 4.156, 12.898], [8.903, 10.336, 12.562], [7.872, 6.982, 7.627], [10.147, 10.115, 5.525], [5.003, 0.852, 5.29], [8.057, 9.067, 11.996], [10.043, 7.89, 9.232], [0.218, 3.897, 7.546], [5.803, 1.4, 10.437], [1.286, 2.197, 12.651], [9.927, 5.966, 6.11], [1.153, 6.205, 8.108], [6.112, 7.144, 11.556], [7.592, 0.254, 5.299], [10.39, 8.008, 15.299], [3.555, 4.084, 8.054], [7.31, 1.264, 9.939], [3.673, 6.269, 12.281], [5.632, 4.721, 12.576], [1.021, 3.225, 11.423], [6.264, 4.364, 6.295], [5.112, 5.884, 11.619], [9.648, 10.34, 9.388], [9.707, 5.255, 9.66], [4.898, 4.13, 8.967], [9.284, 1.062, 11.497], [6.743, 2.852, 5.845], [3.355, 4.049, 6.428], [2.262, 4.31, 11.503], [0.94, 9.397, 7.678], [4.732, 4.597, 5.74], [8.635, 9.6, 5.827], [7.412, 8.353, 9.716], [4.522, 9.592, 20.895], [6.02, 0.688, 18.538], [0.418, 6.119, 16.967], [0.626, 4.403, 18.749], [1.566, 2.556, 14.841], [7.291, 0.846, 22.654], [1.993, 9.59, 20.689], [0.751, 2.592, 22.277], [7.29, 7.848, 22.666], [10.423, 1.064, 15.139], [7.29, 4.341, 22.661], [4.847, 4.346, 22.703], [2.153, 9.522, 18.424], [4.847, 7.84, 22.706], [4.526, 2.594, 20.89], [2.401, 8.345, 15.751], [2.444, 0.723, 15.098], [5.532, 5.789, 17.396], [2.842, 0.91, 19.012], [3.191, 7.758, 18.987], [5.996, 2.593, 22.283], [9.769, 9.592, 20.898], [9.488, 0.872, 16.9], [5.496, 3.0, 17.617], [4.164, 4.317, 17.218], [4.849, 0.845, 22.706], [7.242, 6.101, 20.705], [5.994, 9.592, 22.286], [0.692, 7.909, 18.697], [3.814, 9.686, 17.257], [9.745, 7.892, 17.235], [0.745, 6.093, 22.279], [7.149, 2.424, 18.548], [1.711, 6.149, 18.575], [0.245, 1.954, 17.909], [3.408, 7.842, 21.174], [5.99, 6.093, 22.286], [8.336, 2.55, 16.94], [8.48, 6.209, 17.065], [8.655, 7.844, 21.188], [0.579, 9.881, 17.12], [7.24, 9.594, 20.701], [7.172, 6.237, 18.518], [4.524, 6.095, 20.887], [10.103, 4.346, 22.708], [5.361, 0.612, 14.512], [2.044, 7.846, 22.652], [3.259, 4.386, 18.997], [9.771, 6.096, 20.893], [1.82, 2.714, 18.598], [0.974, 9.754, 14.9], [5.07, 8.171, 15.325], [3.41, 4.344, 21.171], [5.995, 8.044, 18.327], [6.841, 2.788, 13.701], [1.997, 2.595, 20.689], [8.454, 7.857, 19.07], [2.044, 4.34, 22.646], [4.415, 7.694, 17.041], [3.412, 0.843, 21.172], [8.658, 4.345, 21.186], [10.104, 0.844, 22.706], [9.773, 2.596, 20.894], [0.749, 9.59, 22.278], [2.985, 6.056, 16.868], [8.661, 0.844, 21.183], [2.044, 0.841, 22.642], [8.418, 9.57, 16.986], [7.182, 9.635, 18.613], [1.994, 6.099, 20.693], [10.102, 7.841, 22.71], [7.246, 2.598, 20.7], [1.354, 6.328, 13.316], [8.18, 5.055, 13.63], [1.252, 8.166, 12.088], [8.073, 4.352, 18.971], [8.525, 0.812, 19.038], [9.818, 4.556, 13.956], [4.427, 0.944, 17.694], [2.722, 5.572, 10.061], [3.971, 9.75, 14.871], [1.497, 6.646, 15.361], [2.682, 4.287, 14.147], [10.344, 9.716, 13.038], [9.672, 4.356, 17.196], [7.863, 0.459, 13.622], [0.147, 3.82, 15.48], [1.429, 0.351, 12.015]]}, "structure_after_r2SCAN": {"cell_angstrom": [10.5, 10.5, 28.0], "elements": "O O O O Si O O Si Si Si O O Si O O O O Si Si O O O O O Si Si O Si O O O O O Si Si Si O Si Si Si Si O O O O O O Si O O O O O O O O O O Si Si Si O O Si O O Si O O O Si O O O O O Hf O O Hf O O O O Hf O O O O O O O Hf O Hf O Hf O O Hf O O Hf Hf Hf Hf O Hf Hf O O Hf O O Hf O O O O O O Hf Hf O Hf O O O O O Hf Hf Hf O O Hf O Hf O O Hf O O O O O Sc O O Li Li Li Sc Sc O O Sc O O Li", "tags": "1011010000011000100100010110010101111111100011011001010111101110100100012111122221221221111122111222111211122112121221212111211212122222122112221111111111111111", "positions_angstrom": [[1.376, 6.734, 10.576], [8.428, 9.501, 7.436], [1.101, 2.596, 9.746], [2.829, 3.087, 16.308], [6.46, 1.243, 5.96], [7.729, 4.078, 11.032], [7.334, 5.438, 5.677], [0.918, 10.482, 6.474], [5.293, 10.36, 8.205], [8.407, 6.592, 6.135], [3.147, 2.494, 6.043], [10.348, 4.116, 11.786], [7.638, 7.877, 11.18], [2.041, 4.934, 6.013], [6.105, 4.55, 7.927], [6.341, 0.931, 7.552], [5.072, 0.107, 9.786], [0.314, 2.493, 8.287], [7.405, 8.448, 8.132], [1.374, 9.475, 10.422], [0.814, 1.424, 7.196], [8.409, 8.034, 5.305], [5.873, 8.886, 7.743], [4.767, 5.386, 10.029], [0.693, 5.272, 6.881], [6.541, 1.366, 13.514], [5.798, 1.29, 12.031], [3.574, 0.929, 6.088], [9.287, 2.164, 8.68], [5.125, 2.769, 9.817], [3.861, 0.274, 7.564], [2.375, 9.094, 13.258], [2.281, 0.068, 5.576], [0.345, 9.32, 9.19], [2.584, 5.271, 12.628], [9.049, 5.086, 11.272], [8.807, 6.782, 11.382], [0.256, 6.496, 9.456], [8.87, 1.162, 9.88], [7.222, 4.162, 12.623], [8.939, 10.447, 12.511], [7.872, 6.982, 7.627], [10.147, 10.115, 5.525], [5.003, 0.852, 5.29], [8.028, 9.207, 11.986], [10.048, 7.912, 9.21], [0.218, 3.897, 7.546], [5.813, 1.409, 10.434], [1.497, 2.191, 12.42], [9.927, 5.966, 6.11], [1.153, 6.205, 8.108], [6.177, 7.22, 11.511], [7.592, 0.254, 5.299], [10.577, 8.127, 14.941], [3.555, 4.084, 8.054], [7.293, 1.225, 9.89], [3.738, 6.345, 12.181], [5.744, 4.828, 12.52], [1.133, 3.256, 11.262], [6.264, 4.364, 6.295], [5.179, 5.967, 11.542], [9.657, 10.35, 9.445], [9.725, 5.29, 9.727], [4.898, 4.13, 8.967], [9.241, 1.205, 11.477], [6.743, 2.852, 5.845], [3.355, 4.049, 6.428], [2.349, 4.372, 11.256], [0.94, 9.397, 7.678], [4.732, 4.597, 5.74], [8.635, 9.6, 5.827], [7.433, 8.462, 9.705], [4.717, 9.717, 20.448], [6.194, 0.835, 18.219], [0.608, 6.235, 16.569], [0.832, 4.549, 18.394], [1.688, 2.643, 14.538], [7.486, 0.971, 22.208], [2.188, 9.716, 20.242], [0.946, 2.718, 21.83], [7.486, 7.974, 22.219], [10.534, 1.206, 14.77], [7.486, 4.466, 22.214], [5.043, 4.472, 22.256], [2.38, 9.605, 17.874], [5.042, 7.966, 22.259], [4.721, 2.72, 20.443], [2.464, 8.602, 15.883], [2.581, 0.802, 14.806], [5.729, 5.866, 16.981], [2.969, 1.014, 18.51], [3.407, 7.866, 18.545], [6.191, 2.718, 21.836], [9.964, 9.717, 20.451], [9.566, 1.035, 16.527], [5.621, 3.092, 17.212], [4.335, 4.413, 16.716], [5.044, 0.97, 22.259], [7.437, 6.226, 20.258], [6.19, 9.717, 21.84], [0.895, 8.03, 18.288], [4.236, 9.828, 16.868], [9.906, 8.011, 16.88], [0.941, 6.218, 21.832], [7.285, 2.567, 18.134], [1.91, 6.262, 18.16], [0.34, 2.291, 17.379], [3.603, 7.968, 20.727], [6.185, 6.219, 21.84], [8.409, 2.688, 16.498], [8.66, 6.334, 16.627], [8.85, 7.97, 20.741], [0.636, 10.099, 16.82], [7.436, 9.719, 20.254], [7.375, 6.336, 18.08], [4.72, 6.22, 20.44], [10.298, 4.472, 22.261], [5.515, 0.834, 14.594], [2.239, 7.971, 22.206], [3.453, 4.491, 18.526], [9.966, 6.222, 20.446], [1.994, 2.822, 18.168], [1.068, 9.926, 14.668], [5.026, 8.137, 14.869], [3.606, 4.469, 20.724], [6.218, 8.12, 17.932], [7.0, 2.921, 13.608], [2.193, 2.72, 20.242], [8.65, 7.984, 18.637], [2.239, 4.465, 22.199], [4.633, 7.748, 16.699], [3.608, 0.968, 20.725], [8.854, 4.47, 20.739], [10.299, 0.97, 22.259], [9.968, 2.722, 20.447], [0.944, 9.716, 21.832], [3.18, 6.161, 16.434], [8.856, 0.969, 20.736], [2.239, 0.966, 22.196], [8.544, 9.686, 16.557], [7.321, 9.764, 18.181], [2.19, 6.224, 20.246], [10.297, 7.966, 22.263], [7.441, 2.724, 20.253], [1.364, 6.248, 13.143], [8.477, 5.073, 13.042], [1.172, 8.177, 12.01], [8.286, 4.465, 18.546], [8.712, 0.952, 18.579], [10.171, 4.91, 13.682], [4.693, 1.146, 17.204], [2.754, 5.726, 9.798], [4.129, 9.891, 14.735], [1.728, 6.893, 15.072], [2.886, 4.275, 13.855], [10.4, 9.806, 12.845], [9.905, 4.397, 16.857], [7.965, 0.558, 13.651], [0.296, 3.941, 15.11], [1.563, 0.398, 11.704]]}, "run_times": ["melt and quench of 2 cells with the learned potential PET-MAD, 64 runs (160 atoms): 2,253 to 5,041 s each on 4 vCPUs (AMD EPYC, Intel Xeon).", "r²SCAN relaxation, 128 runs (160 atoms): 98 to 742 s each on 16 vCPUs (AMD EPYC, Intel Xeon).", "HSE06 single point, 4 runs (160 atoms): 437 to 565 s each on 16 vCPUs (AMD EPYC)."]}